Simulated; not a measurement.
{"formula": "Tl3Sc3PaS8", "space_group": "R-3m", "property": "relaxed structure and formation energy", "method": {"name": "r²SCAN+rVV10", "program": "dft", "known_error": "On compounds of Pa to Cm in our tests, with or without rVV10, it missed over 50 measured formation enthalpies by 0.07 to 0.08 eV per atom and 147 volumes by 2.2% on average. Its competing phases and elements may have used any of our builds. Put on one zero, their energies agreed within 0.13 meV per atom in nine of ten, but about one magnetic run in fifty ended in another state."}, "notes": ["A learned potential took the relaxation's first steps, and DFT finished it. No distortion of lower symmetry was looked for, except any that an order of spins or orbitals brings, so the crystal may be unstable against one.", "The values with spin–orbit coupling rest on a further run, with no atom moved and the spins started along c. All the others leave it out. With Pa to Cm we haven't tested the coupling's effect on the formation energy against measurement, and it can differ much between functionals and between programs.", "The hull is built from a list of measured and predicted phases of these elements, in the same method. Most of those were relaxed by a learned potential and then loosely by DFT, which in a few left the potential's cell as it was.", "In our tests the cohesive energies of 22 transition metals missed by 0.4 eV per atom on average, and a compound carries its elements' errors in proportion.", "In our tests the cohesive energies of Th to Cm missed by up to 1 eV per atom.", "Without spin–orbit coupling, which lowers free atoms of Tl, Pb, Bi and Po, the cohesive energy is too high.", "A label such as S1 counts that element's sites, in the structure's order.", "Our list of phases has no other structure of this formula, so none was compared.", "Few compounds of Pa have been made, so a missing competing phase is likelier than usual.", "A partly filled 5f shell has several states in r²SCAN, and a calculation can end in one that is up to 0.1 eV per atom above the lowest, with another gap and another ranking of the magnetic orders.", "The moments on protactinium are the spins alone, without the orbital moment, which opposes the spin and is usually as large or larger. The real moments on protactinium, and their order, may be quite different, or they may vanish.", "Protactinium has no stable isotope, so this crystal is radioactive.", "Its gap is called direct or indirect in the zone of the magnetic cell, which is twice as large as the crystal's primitive cell and folds its bands. r²SCAN puts the filled 5f levels of protactinium too high and the empty ones too low, so the real gap may be much wider than r²SCAN's.", "Its band edges weren't searched for again with spin–orbit coupling, so its gap with that may be too wide. Its two gaps alone don't show whether spin–orbit coupling has inverted the bands.", "With spin–orbit coupling a gap in r²SCAN+rVV10 is usually too narrow, unless the bands are inverted, so it needn't be nearer the real one than the gap without.", "r²SCAN+rVV10 can choose the wrong magnetic order, or give one to a crystal that really has none."], "caution": "Some of these results are doubtful; see the notes after them.", "structure": {"cell": {"a": 7.637, "c": 22.379}, "sites": [["Tl", "9d", 0.5, 0, 0.5], ["Sc", "9e", 0.5, 0, 0], ["Pa", "3a", 0, 0, 0], ["S", "6c", 0, 0, 0.2709], ["S", "18h", 0.1602, 0.8398, 0.602]], "relaxed_in": "r²SCAN+rVV10", "before_relaxation": {"source": "a calculated one from the Alexandria database", "space_group": "R-3m", "cell": {"a": 7.647, "c": 22.959}, "sites": [["Tl", "9d", 0.5, 0, 0.5], ["Sc", "9e", 0.5, 0, 0], ["Pa", "3a", 0, 0, 0], ["S", "6c", 0, 0, 0.2725], ["S", "18h", 0.1628, 0.8372, 0.6037]]}}, "values": {"formation_energy_eV_per_atom": -1.636, "energy_above_hull_meV_per_atom": 38, "cohesive_energy_eV_per_atom": 5.05, "band_gap_eV": 0.28, "gap_is_direct": false, "least_direct_gap_eV": 0.35, "density_g_per_cm3": 5.45, "volume_Å3_per_atom": 25.12, "magnetic_order": "antiferromagnetic", "kind_of_order_is_decided_in_this_method": false, "net_moment_μB_per_formula_unit": 0.0, "formation_energy_with_spin_orbit_eV_per_atom": -1.605, "band_gap_with_spin_orbit_eV": 0.13, "dimensions_of_bonding": 3, "is_polar": false, "nearest_neighbours_Å": {"Sc–S": 2.6, "Pa–S": 2.71, "Tl–S": 3.2}, "neighbours": {"Tl": "6 S (4 at 3.20 and 2 at 3.21 Å)", "Sc": "6 S (4 at 2.60 and 2 at 2.61 Å) [ScS₆ octahedron, angles 86 to 94°]", "Pa": "6 S at 2.71 Å [PaS₆ octahedron, angles 86 to 94°]", "S1": "3 Sc at 2.61 Å and 3 Tl at 3.21 Å", "S2": "2 Sc at 2.60 Å, 1 Pa at 2.71 Å and 2 Tl at 3.20 Å"}, "shortest_distances_of_other_pairs_Å": {"Tl–Tl": 3.82, "Sc–Sc": 3.82, "Sc–Pa": 3.82}, "lowest_mixture_of_other_formulas": [{"formula": "TlScS2", "space_group": "P6_3/mmc", "share_of_atoms": 0.8, "formation_energy_eV_per_atom": -1.608, "structure_is_from": "the Materials Project"}, {"formula": "PaS2", "space_group": "P-62m", "share_of_atoms": 0.2, "formation_energy_eV_per_atom": -1.935, "structure_is_by_analogy": true}], "energy_above_that_mixture_meV_per_atom": 38}, "notes_on_the_results": {"notes": ["Through its 6 S, Tl shares edges with 4 Tl, 4 Sc and 2 Pa, and corners with 6 Sc. Through its 6 S, Sc shares edges with 4 Tl, 4 Sc and 2 Pa, and corners with 6 Tl. Through its 6 S, Pa shares edges with 6 Tl and 6 Sc.", "The formation energy is relative to hcp Tl, hcp Sc (ferromagnetic in r²SCAN+rVV10, unlike the real metal; the moments lower that metal by about 40 meV per Sc atom), tetragonal Pa and orthorhombic S₈.", "The magnetic order is undecided, since the states that were compared may fill their orbitals differently."]}, "run_times": {"relaxation_and_ground_state": ["The learned potential PET-MAD, first guess at the structure, which DFT may not use (15 atoms): 11 s on 4 vCPUs (AMD EPYC).", "r²SCAN+rVV10 single point, 3 runs (15 atoms): from 14 s (108 k-points, light settings) to 20 s (25 k-points, spin-polarised) on 4 vCPUs (Intel Xeon), summing to 52 s.", "r²SCAN+rVV10 single point, 5 runs (spin-polarised, light settings): from 5 s (15 atoms, 98 k-points) to 19 s (15 atoms, 128 k-points) on 16 vCPUs, summing to 59 s.", "r²SCAN+rVV10 relaxation, 6 runs (spin-polarised): from 23 s (15 atoms, 245 k-points, 2 steps) to 91 s (30 atoms, 30 k-points, 6 steps) on 16 vCPUs (Intel Xeon), summing to 5.6 min.", "r²SCAN+rVV10 single point, 3 runs (spin-polarised, light settings): from 45 s (15 atoms, 50 k-points) to 70 s (30 atoms, 54 k-points) on 16 vCPUs, summing to 3.0 min.", "r²SCAN+rVV10 relaxation, 3 runs (30 atoms, spin-polarised): from 3.3 min (60 k-points, 2 steps) to 7.8 min (64 k-points, 5 steps) on 16 vCPUs (Intel Xeon), summing to 16 min.", "r²SCAN+rVV10 single point with band energies, 3 runs (30 atoms, spin-polarised): from 2.0 min (18 k-points, bands at 12 k-points) to 3.1 min (60 k-points, bands at 76 k-points) on 16 vCPUs (Intel Xeon), summing to 8.2 min.", "r²SCAN+rVV10+SOC single point with band energies (30 atoms, 18 k-points, bands at 12 k-points): 2.4 min on 16 vCPUs (Intel Xeon).", "Together these used 9.7 vCPU-hours."]}}